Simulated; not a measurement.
{"reaction": "[MoOF₅]⁻ + e⁻ ⇌ [MoOF₅]²⁻", "what": "Reduction of Mo(VI) with 5 × fluoride, at a net charge of −1, to Mo(V), with no proton", "ligand": {"name": "fluoride", "as_a_neutral_molecule": "HF", "SMILES_without_its_movable_protons,_and_with_its_donors_numbered": "[F-:1]"}, "about": "An equilibrium in water at 25 °C and infinite dilution, of the sort that decides what wet etches, cleans and polishes dissolve and keep in solution. A complex here has one central atom, and is given in its lowest form found, with whatever number of bound waters that has. Ions and ligands are crossed to fill series, so many of these species would really precipitate, polymerise or react further, or form too slowly to be seen, and none of that is considered.", "series": ["Reduction of M(VI) with 5 × fluoride, at a net charge of −1, to M(V), with no proton", "Reduction of Mo(VI) with 5 × L, at a net charge of −1, to Mo(V), with no proton", "Reduction of Mo(VI) with n × fluoride, at a net charge of −1, to Mo(V), with no proton", "Reduction of Mo(VI) with 5 × fluoride, at a net charge of q, to Mo(V), with no proton"], "method": {"solvent": "There are two models of the water, both inside a continuum. The fuller one gives each solute 12 explicit outer waters, beyond any that are bound to its centre. The other has no outer waters. The continuum has no hydrogen bonds, and hydrates small or highly charged ions too weakly, so without outer waters a reaction that neutralises charge is often too favourable by many powers of ten.", "structures": "The learned potential OrbMol-v2, with a cheap continuum and corrections from DFT, searched the number of bound waters, the donors, the protons' places, the shape and the conformation. The lowest forms were then relaxed in B3LYP-D4 by PySCF, in C-PCM water with SMD's radii, with def2-SVP on H to F, def2-TZVP on heavier atoms (less the main groups' f functions), and diffuse functions on N, chalcogens and halogens. They were ranked by their free energy in ωB97M-V, the main method, less 8 kJ/mol for each bound water, which is our estimate of its gain from outer waters. The lowest was given outer waters, as were any close second and any likely form with one or two more bound waters, which may last only among outer ones. The lowest of those was then taken, by that method and the potential's vibrations, or by DFT's own where those were in doubt. It's used in every method. The model with no outer waters uses the form from which that cluster was begun, which needn't be its own lowest. Except under its clusters, a species is described below as it is with no outer waters.", "outer_waters": "The learned potential searched about 250 arrangements of the outer waters on that form, and B3LYP-D4 relaxed the whole of the likeliest cluster in which the solute keeps its protons and ligands. Its vibrations are from one-sided differences of DFT's forces, less the potential's estimate of their anharmonic error. A solute X has the chemical potential of X(H₂O)₁₂, less that of (H₂O)₁₂ at a twelfth of the liquid's concentration. One minimum so stands for the liquid's many arrangements. Bound waters may come off as it relaxes, which leaves more than 12 outer ones, and those further ones are subtracted at water's own chemical potential. The solute's conformation isn't searched again among the waters, so it may keep an inner hydrogen bond that they would really open. A free ligand, or an ion with only water's ligands, usually has the mean of two or three independent searches. Any CCSD(T) value with outer waters is ωB97M-V's, plus what CCSD(T) changes in the reaction without them, in which each proton is for this counted as H₃O⁺ less H₂O. There is none if a species has another form among the waters.", "free_energies": "All methods share the terms for nuclear motion: a rigid rotor with B3LYP-D4's unscaled harmonic vibrations, from differences of its forces, with Grimme's free-rotor entropy for modes under about 100 cm⁻¹. Small imaginary wavenumbers, which waters' nearly free turns often give, count as real. The terms include the spin's multiplicity and the symmetry number, which for a complex and its clusters is that of its donors on the nearest ideal polyhedron, halved if it's chiral and its ligand isn't. A linear complex has the whole molecule's, if that is larger. Other forms, conformers and orbital degeneracy aren't counted. Solutes are at 1 mol/L, and water is the pure liquid.", "stand_ins": "So it searched again, with a closed-shell element standing in for the centre, for the forms and outer waters of [MoOF₅]⁻, and for the forms and outer waters of [MoOF₅]²⁻. DFT relaxed both results with the real element, and the second was taken if it was clearly lower or a new form.", "energies": "Final energies are single points by PySCF, in the def2-TZVPD basis with density fitting, in SMD's continuum of water at 25 °C, with SMD18's radii for Br and I and at least 2 Å for each metal. Elements past Kr have def2's scalar-relativistic core potentials, and there is no other relativity, no spin–orbit coupling and no counterpoise correction. The second continuum is C-PCM, with 1.2 times the van der Waals radii (1.32 Å for H, and at least 2.4 Å for metals) and no surface tensions. The values in a vacuum are on the same structures. There most ions with two or more negative charges don't bind their last electrons, which only the basis holds in. Open shells are unrestricted. Several fillings of the centre's open shell were tried where its levels lie close.", "water": "With outer waters, a water molecule's chemical potential is the step from (H₂O)₁₂ to (H₂O)₁₃, by the means of about 16 searches of each. Without them, it's that of one molecule in the continuum, at 55.34 mol/L.", "protons": "With outer waters, the proton's chemical potential is calculated, as the step from (H₂O)₁₂ to H⁺(H₂O)₁₂. Without them it isn't calculated: its hydration free energy is −1112.5 kJ/mol, which Tissandier and colleagues derived from measurements (as given by Kelly, Cramer and Truhlar, J. Phys. Chem. B 111, 408).", "electrons": "The electron is at the standard hydrogen electrode, with H₂ gas at 1 bar calculated in the same method.", "properties": "Charges, spins and Wiberg's bond orders are of ωB97M-V's orbitals in SMD, in intrinsic atomic orbitals that are built on the free atoms' Hartree–Fock orbitals. The frontier levels are that calculation's too, where the lowest empty one is often a diffuse state, and the dipole is about the centre of mass.", "tests": "Of 464 species that were searched again with twice the starts, 13 came out over 14 kJ/mol lower with outer waters, which is 2.5 powers of ten in a constant, and 13 as much higher. The largest fall was 25 kJ/mol. Of 925 searches of outer waters on ions that had several, 1 ended over 25 kJ/mol above their middle one, or the lower of two. Such a stray is left out, but wouldn't be noticed in a complex with a ligand, which nearly always has only one. In 189 reactions with no outer waters, ωB97M-V/def2-QZVPPD was 2.9 kJ/mol from the main method on average (4.2% of their free energies' mean size). In 189 reactions with no outer waters, ωB97M-V by Psi4 was 0.9 kJ/mol from the main method on average (1.3% of their free energies' mean size).", "runs": "The runs below include those on rival forms, whose warnings needn't apply to the forms that are used."}, "results": [{"model": "with 12 outer waters", "equation": "[MoOF₅]⁻ + e⁻ ⇌ [MoOF₅]²⁻", "known_error": "Against 76 potentials that were measured, or follow from measured constants, ωB97M-V's values with 12 outer waters were 0.20 V off on average (34% of their mean size), with a mean error of +0.12. The other methods' average misses were: PBE0-D3(BJ) 0.19, r²SCAN-D4 0.31, CCSD(T) 0.08 (on 12). Between like-charged cases that differ only in the ion or the ligand, the 104 changes were off by 35% of their measured mean size, and 96% of the 83 of 0.2 V or more had the right sign. Within one oxidation state, the 46 changes were off by 14% of their measured mean size, and 100% of the 35 of 0.2 V or more had the right sign. The check of ωB97M-V, whose marks were 0.3 V, 50% and 85%, was passed. For the 4 with this case's charges, the mean error was +0.44. Too few have this ion or this ligand to give an error for those.", "scatter": "Independent searches of one solute's outer waters scatter by about 6 kJ/mol, which here is a standard deviation of about 0.08 in the value.", "standard potential against the hydrogen electrode, in V": {"ωB97M-V": 1.13, "PBE0-D3(BJ)": 1.01, "r²SCAN-D4": 0.58}, "agreement": "The 3 methods agree in sign, and span 0.55, or 49% of ωB97M-V's value. They share the structures and the model of the water, whose errors aren't in that spread."}, {"model": "with no outer waters", "equation": "[MoOF₅]⁻ + e⁻ ⇌ [MoOF₅]²⁻", "known_error": "Against 76 potentials that were measured, or follow from measured constants, ωB97M-V's values with no outer waters were 0.47 V off on average (83% of their mean size), with a mean error of +0.43. The other methods' average misses were: PBE0-D3(BJ) 0.36, r²SCAN-D4 0.27, LC-ωPBE-D3(BJ) 0.44, CCSD(T) 0.29 (on 12). Between like-charged cases that differ only in the ion or the ligand, the 104 changes were off by 29% of their measured mean size, and 99% of the 83 of 0.2 V or more had the right sign. Within one oxidation state, the 46 changes were off by 18% of their measured mean size, and 100% of the 35 of 0.2 V or more had the right sign. The check of ωB97M-V, whose marks were 0.3 V, 50% and 85%, was missed. For the 4 with this case's charges, the mean error was +0.18. Too few have this ion or this ligand to give an error for those.", "standard potential against the hydrogen electrode, in V": {"ωB97M-V": 0.87, "PBE0-D3(BJ)": 0.52, "r²SCAN-D4": 0.1, "LC-ωPBE-D3(BJ)": 0.76}, "agreement": "The 4 methods agree in sign, and span 0.77, or 89% of ωB97M-V's value. They share the structures and the model of the water, whose errors aren't in that spread.", "in_another_continuum": {"ωB97M-V in C-PCM": 0.81}}], "free_energy's_parts_kJ_per_mol, with H₂ as the reductant": {"ωB97M-V energy in a vacuum": 1690.0, "ωB97M-V SMD solvation": -638.0, "the protons' cited hydration": -1112.5, "B3LYP-D4 nuclear motion, with spin and symmetry": -22.9, "total with no outer waters": -83.5, "ωB97M-V change to the model with outer waters": -25.9, "total with 12 outer waters": -109.4}, "species": [{"species": "[MoOF₅]⁻", "spin": "singlet", "coordination_number": 6, "shape": "octahedral", "opposite_each_other": ["F and F", "F and F", "F and O"], "bonds_to_the_centre": [{"donor": "F", "B3LYP-D4_lengths_Å": [1.888, 1.888, 1.889, 1.889, 1.995], "ωB97M-V_bond_orders": [0.67, 0.67, 0.67, 0.67, 0.44]}, {"donor": "O", "B3LYP-D4_lengths_Å": [1.682], "ωB97M-V_bond_orders": [1.9]}], "ωB97M-V_charges_e": {"Mo": 2.18, "F, on average": -0.54, "O": -0.47}, "ωB97M-V_levels_eV": {"highest filled": -12.56, "lowest empty": -1.786}, "ωB97M-V_dipole_D": 2.85, "ωB97M-V_SMD_solvation_energy_kJ_per_mol": -203.5, "B3LYP-D4_zero_point_energy_kJ_per_mol": 34.9, "symmetry_number": 4, "searched": {"relaxations by the learned potential": 528, "constitutions ranked by DFT": 13, "forms that DFT began to relax": 13}, "B3LYP-D4_harmonic_wavenumbers_cm⁻¹": "115 117 183 222 222 267 275 307 308 458 543 592 593 631 998", "B3LYP-D4_atoms_Å": "Mo 0.000 0.000 0.000; F -1.496 -0.683 -0.929; F 0.155 1.235 -1.559; F 1.118 -1.122 -1.026; F 1.528 0.911 0.633; F -1.092 1.360 0.723; O -0.129 -1.040 1.316", "forms_compared_with_outer_waters": {"about": "Each is from its own search, and as DFT left it. Their free energies are by ωB97M-V and the learned potential's vibrations, and are unsure by about 10 kJ/mol. ", "forms": [{"form": "[MoOF₅]⁻", "spin": "singlet", "shape": "octahedral", "donors": {"F": 5, "O": 1}, "free_energy_kJ_per_mol": 0}, {"form": "[MoOF₅(H₂O)]⁻", "spin": "singlet", "shape": "pentagonal bipyramidal", "donors": {"F": 5, "O": 1, "H₂O": 1}, "free_energy_kJ_per_mol": 25}]}, "its_clusters_with_outer_waters": [{"hydrogen_bonds_given_to_the_outer_waters": 0, "hydrogen_bonds_taken_from_them": 3, "ωB97M-V_charge_on_them_e": -0.13, "B3LYP-D4_bonds_to_the_centre_Å": {"F": [1.874, 1.876, 1.881, 1.892, 2.061], "O": [1.672]}, "ωB97M-V_chemical_potential_less_that_with_no_outer_waters_kJ_per_mol": 17.2}], "the_first_cluster's_B3LYP-D4_atoms_Å": "Mo 0.000 0.000 0.000; F -0.605 -1.488 -0.969; F 0.489 0.703 -1.874; F 1.749 -0.669 -0.066; F 0.691 1.676 0.542; F -1.640 0.851 -0.352; O -0.371 -0.564 1.529; O 0.968 -1.122 -3.846; H 1.519 -0.581 -4.459; H 0.706 -0.492 -3.143; O -0.906 -3.084 -4.163; H -0.222 -2.372 -4.129; H -0.699 -3.595 -4.960; O 4.821 0.396 0.722; H 4.478 1.288 0.482; H 4.728 -0.120 -0.110; O 2.625 0.674 -5.165; H 2.874 1.032 -4.280; H 3.444 0.298 -5.522; O 3.753 2.812 -0.193; H 4.428 3.480 -0.385; H 3.509 2.433 -1.072; O 4.519 -0.793 -1.785; H 5.343 -0.925 -2.277; H 3.927 -1.558 -2.036; O 3.340 -0.555 2.788; H 3.963 -0.722 3.511; H 3.901 -0.239 2.031; O 2.841 -2.729 -2.567; H 2.145 -2.197 -3.020; H 2.374 -3.199 -1.835; O 1.468 -4.051 -0.557; H 1.890 -4.894 -0.337; H 0.623 -4.297 -1.011; O -0.870 -4.597 -1.876; H -0.956 -5.524 -2.142; H -0.873 -4.084 -2.724; O 3.055 1.438 -2.507; H 2.136 1.206 -2.258; H 3.587 0.640 -2.263; O 1.708 1.633 3.311; H 2.286 0.850 3.150; H 1.321 1.819 2.441"}, {"species": "[MoOF₅]²⁻", "spin": "doublet", "spins_tried": ["doublet"], "ωB97M-V_⟨S²⟩": 0.756, "coordination_number": 6, "shape": "octahedral", "opposite_each_other": ["F and F", "F and F", "F and O"], "bonds_to_the_centre": [{"donor": "F", "B3LYP-D4_lengths_Å": [1.977, 1.978, 1.978, 1.978, 2.04], "ωB97M-V_bond_orders": [0.51, 0.51, 0.51, 0.51, 0.4]}, {"donor": "O", "B3LYP-D4_lengths_Å": [1.7], "ωB97M-V_bond_orders": [1.84]}], "ωB97M-V_charges_e": {"Mo": 1.95, "F, on average": -0.66, "O": -0.63}, "ωB97M-V_spin_on_the_centre": 0.94, "ωB97M-V_levels_eV": {"highest filled": -8.251, "lowest empty": 0.686}, "ωB97M-V_dipole_D": 2.1, "ωB97M-V_SMD_solvation_energy_kJ_per_mol": -841.5, "B3LYP-D4_zero_point_energy_kJ_per_mol": 31.2, "symmetry_number": 4, "searched": {"relaxations by the learned potential": 352, "constitutions ranked by DFT": 4, "forms that DFT began to relax": 10}, "B3LYP-D4_harmonic_wavenumbers_cm⁻¹": "128 131 165 199 237 243 245 269 271 393 469 494 494 533 950", "B3LYP-D4_atoms_Å": "Mo 0.000 0.000 0.000; F -0.345 1.346 1.494; F -1.063 -1.215 1.142; F -1.680 0.724 -0.751; F 1.609 -0.442 1.063; F 0.988 1.498 -0.832; O 0.289 -1.124 -1.243", "its_clusters_with_outer_waters": [{"hydrogen_bonds_given_to_the_outer_waters": 0, "hydrogen_bonds_taken_from_them": 6, "ωB97M-V_charge_on_them_e": -0.32, "B3LYP-D4_bonds_to_the_centre_Å": {"F": [1.946, 1.974, 1.976, 2.001, 2.091], "O": [1.684]}, "ωB97M-V_chemical_potential_less_that_with_no_outer_waters_kJ_per_mol": -15.8}], "the_first_cluster's_B3LYP-D4_atoms_Å": "Mo 0.000 0.000 0.000; F 0.662 1.784 0.867; F -1.231 0.053 1.577; F -1.226 1.232 -0.936; F 1.402 -0.764 1.164; F 1.367 0.404 -1.325; O -0.591 -1.444 -0.635; O -0.546 -0.015 4.257; H -0.742 -0.143 3.307; H -1.383 0.365 4.612; O -2.989 1.191 4.908; H -3.001 1.606 4.009; H -2.903 1.934 5.524; O -2.787 2.217 2.356; H -2.174 2.958 2.555; H -2.217 1.508 1.996; O -0.948 4.206 3.101; H -1.162 4.716 3.897; H -0.265 3.537 3.378; O 0.859 2.245 3.471; H 0.793 2.040 2.508; H 0.436 1.464 3.901; O 3.892 0.367 1.531; H 2.994 -0.009 1.433; H 3.767 1.220 2.012; O 4.700 1.141 -0.993; H 4.422 0.860 -0.086; H 5.640 1.356 -0.903; O 3.519 2.833 2.779; H 3.210 3.298 1.966; H 2.679 2.624 3.242; O 0.115 5.370 0.882; H -0.006 6.331 0.876; H -0.273 5.052 1.737; O -3.978 4.470 -0.369; H -3.037 4.295 -0.621; H -4.318 5.038 -1.075; O 2.383 3.796 0.416; H 1.823 2.989 0.439; H 1.726 4.505 0.581; O -1.363 3.969 -1.034; H -1.212 3.010 -0.914; H -0.807 4.426 -0.362"}], "run_times": ["a search by a learned potential (OrbMol-v2, with a cheap continuum), with single points by B3LYP-D4 in C-PCM water in PySCF, 2 runs (3 to 10 atoms): 18 to 94 s each on 8 vCPUs (AMD EPYC).", "relaxation of the likeliest forms by B3LYP-D4 in C-PCM water, in PySCF, 4 runs (10 atoms): 91 to 294 s each on 8 vCPUs (AMD EPYC, Intel Xeon).", "a search by a learned potential (OrbMol-v2, with a cheap continuum), with single points and forces by B3LYP-D4 in C-PCM water in PySCF, 2 runs (10 atoms): 87 s each on 8 vCPUs (AMD EPYC, Intel Xeon).", "a search by a learned potential (OrbMol-v2, with a cheap continuum and a closed-shell stand-in for the centre), with single points and forces by B3LYP-D4 in C-PCM water in PySCF, 2 runs (10 to 13 atoms): 88 to 164 s each on 8 vCPUs (AMD EPYC, Intel Xeon).", "relaxation of the likeliest forms by B3LYP-D4 in C-PCM water, in PySCF (3 atoms): 17 s on 4 vCPUs (AMD EPYC).", "vibrations by B3LYP-D4 in C-PCM water, in PySCF, 4 runs (2 to 7 atoms): 5 to 277 s each on 4 vCPUs (AMD EPYC).", "def2-TZVPD single points in PySCF, in four functionals in SMD water, and in ωB97M-V also in C-PCM and a vacuum, 5 runs (2 to 7 atoms): 5 to 244 s each on 4 vCPUs (AMD EPYC).", "a search for forms with more bound waters by a learned potential (OrbMol-v2, with a cheap continuum), with single points by B3LYP-D4 in C-PCM water in PySCF (10 atoms): 28 s on 8 vCPUs (Intel Xeon).", "a search of outer waters by a learned potential (OrbMol-v2, with a cheap continuum), 3 runs (43 to 46 atoms): 706 to 821 s each on 32 vCPUs (AMD EPYC).", "relaxation with outer waters by B3LYP-D4 in C-PCM water, in PySCF, 6 runs (43 to 46 atoms): 524 to 2,424 s each on 16 vCPUs (AMD EPYC, Intel Xeon).", "a search of outer waters by a learned potential (OrbMol-v2, with a cheap continuum), with a closed-shell stand-in for the centre, 3 runs (43 to 46 atoms): 779 to 1,173 s each on 32 vCPUs (AMD EPYC, Intel Xeon).", "def2-TZVPD single points in PySCF, in three functionals in SMD water, 3 runs (43 to 46 atoms): 828 to 1,176 s each on 16 vCPUs (AMD EPYC, Intel Xeon).", "vibrations with outer waters by B3LYP-D4 in C-PCM water, in PySCF, 3 runs (43 atoms): 1,534 to 2,334 s each on 32 vCPUs (AMD EPYC, Intel Xeon).", "relaxation by B3LYP-D4 in C-PCM water, in PySCF (2 atoms): 17 s on 4 vCPUs (AMD EPYC)."]}